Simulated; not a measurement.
{"formula": "Na3Cr2PuS6", "space_group": "C2/m", "property": "relaxed structure and formation energy", "method": {"name": "r²SCAN", "program": "dft", "known_error": "On compounds of Pa to Cm in our tests, with or without rVV10, it missed over 50 measured formation enthalpies by 0.07 to 0.08 eV per atom and 147 volumes by 2.2% on average."}, "notes": ["A learned potential took the relaxation's first steps, and DFT finished it. No distortion of lower symmetry was looked for, except any that an order of spins or orbitals brings, so the crystal may be unstable against one.", "The values with spin–orbit coupling rest on a further run, with no atom moved and the spins started along c. All the others leave it out. With Pa to Cm we haven't tested the coupling's effect on the formation energy against measurement, and it can differ much between functionals and between programs.", "The hull is built from a list of measured and predicted phases of these elements, in the same method. Most of those were relaxed by a learned potential and then loosely by DFT, which in a few left the potential's cell as it was.", "In our tests the cohesive energies of 22 transition metals missed by 0.4 eV per atom on average, and a compound carries its elements' errors in proportion.", "In our tests the cohesive energies of Th to Cm missed by up to 1 eV per atom.", "The density takes Pu's mass number as 244.", "A label such as Na1 counts that element's sites, in the structure's order.", "Our list of phases has no other structure of this formula, so none was compared.", "A partly filled 5f shell has several states in r²SCAN, and a calculation can end in one that is up to 0.1 eV per atom above the lowest, with another gap and another ranking of the magnetic orders.", "The moments on plutonium are the spins alone, without the orbital moment, which opposes the spin and is usually as large or larger. The real moments on plutonium, and their order, may be quite different, or they may vanish. With five 5f electrons plutonium's real moment is about 1 μB at most, and with six it is zero, so a larger spin here doesn't mean a larger real moment.", "Plutonium has no stable isotope, so this crystal is radioactive.", "Its two gaps alone don't show whether spin–orbit coupling has inverted the bands.", "With spin–orbit coupling a gap in r²SCAN is usually too narrow, unless the bands are inverted, so it needn't be nearer the real one than the gap without.", "r²SCAN can choose the wrong magnetic order, or give one to a crystal that really has none."], "caution": "Some of these results are doubtful; see the notes after them.", "values": {"formation_energy_eV_per_atom": -1.448, "energy_above_hull_meV_per_atom": 44, "cohesive_energy_eV_per_atom": 4.05, "band_gap_eV": 0.36, "gap_is_direct": false, "least_direct_gap_eV": 0.45, "density_g_per_cm3": 4.27, "volume_Å3_per_atom": 19.76, "magnetic_order": "ferromagnetic", "kind_of_order_is_decided_in_this_method": false, "net_moment_μB_per_formula_unit": 11.0, "formation_energy_with_spin_orbit_eV_per_atom": -1.442, "band_gap_with_spin_orbit_eV": 0.21, "dimensions_of_bonding": 3, "is_polar": false, "nearest_neighbours_Å": {"Cr–S": 2.47, "Na–S": 2.72, "Pu–S": 2.73}, "neighbours": {"Na1": "6 S (2 at 2.72 and 4 at 2.95 Å) [NaS₆ octahedron, angles 77 to 103°]", "Na2": "6 S (2 at 2.76, 2 at 2.89 and 2 at 2.98 Å) [NaS₆ octahedron, angles 76 to 103°]", "Cr": "6 S (2 at 2.47, 2 at 2.48 and 2 at 2.50 Å) [CrS₆ octahedron, angles 83 to 95°]", "Pu": "6 S (4 at 2.73 and 2 at 2.75 Å) [PuS₆ octahedron, angles 83 to 97°]", "S1": "2 Cr at 2.50 Å, 3 Na (1 at 2.72 and 2 at 2.89 Å) and 1 Pu at 2.75 Å", "S2": "2 Cr at 2.47 and 2.48 Å (97° apart), 1 Pu at 2.73 Å and 3 Na (1 at 2.76, 1 at 2.95 and 1 at 2.98 Å)"}, "shortest_distances_of_other_pairs_Å": {"Na–Na": 3.6, "Cr–Cr": 3.7, "Cr–Pu": 3.71, "Na–Pu": 3.92, "Na–Cr": 3.92}, "lowest_mixture_of_other_formulas": [{"formula": "NaCrS2", "space_group": "R-3m", "share_of_atoms": 0.667, "formation_energy_eV_per_atom": -1.269, "structure_is_from": "the Materials Project"}, {"formula": "NaPuS2", "space_group": "R-3m", "share_of_atoms": 0.333, "formation_energy_eV_per_atom": -1.938, "structure_is_by_analogy": true}], "energy_above_that_mixture_meV_per_atom": 44}, "structure": {"cell": {"a": 6.419, "b": 11.173, "c": 6.971, "beta": 108.49}, "sites": [["Na", "2a", 0, 0, 0], ["Na", "4g", 0, 0.339, 0], ["Cr", "4h", 0, 0.1672, 0.5], ["Pu", "2d", 0, 0.5, 0.5], ["S", "4i", 0.2066, 0, 0.7149], ["S", "8j", 0.2465, 0.1827, 0.2897]], "relaxed_in": "r²SCAN", "before_relaxation": {"source": "a calculated one from the Alexandria database", "space_group": "C2/m", "cell": {"a": 6.411, "b": 11.113, "c": 7, "beta": 108.01}, "sites": [["Na", "2a", 0, 0, 0], ["Na", "4g", 0, 0.3388, 0], ["Cr", "4h", 0, 0.1673, 0.5], ["Pu", "2d", 0, 0.5, 0.5], ["S", "4i", 0.2082, 0, 0.7095], ["S", "8j", 0.2485, 0.1812, 0.2911]]}}, "notes_on_the_results": {"notes": ["Through its 6 S, each Na shares edges with 6 Na, 4 Cr and 2 Pu, and corners with 4 Cr and 2 Pu. Through its 6 S, Cr shares edges with 6 Na, 3 Cr and 3 Pu, and corners with 6 Na. Through its 6 S, Pu shares edges with 6 Na and 6 Cr, and corners with 6 Na.", "The formation energy is relative to bcc Na, antiferromagnetic bcc Cr, distorted δ-Pu (not its usual form, antiferromagnetic in r²SCAN, unlike the real metal) and orthorhombic S₈.", "The magnetic order is undecided, since the lowest states are too close to rank with confidence.", "The gap depends on the order: in r²SCAN and on the same k-points, another state, with opposed spins and no net moment, has a gap that is 0.16 eV wider.", "The band gap is indirect, from Γ to a point near k = (0.07, 1, 0.43). Both edges of the gap belong to the majority spin. The least direct gap within one spin lies at the zone-boundary point k = (0, 1, 0.5). r²SCAN puts the filled 5f levels of plutonium too high and the empty ones too low, so the real gap may be much wider than r²SCAN's. Here k is in the reciprocal axes of the conventional cell."]}, "run_times": {"relaxation_and_ground_state": ["The learned potential PET-OMat, first guess at the structure, which DFT may not use (12 atoms): 10 s on 4 vCPUs (AMD EPYC).", "r²SCAN single point, 5 runs (12 atoms, spin-polarised): from 31 s (4×4×4 k-mesh, light settings) to 2.5 min (45 k-points) on 4 vCPUs, summing to 5.2 min.", "r²SCAN single point, 18 runs (spin-polarised): from 14 s (24 atoms, 30 k-points, light settings) to 5.5 min (24 atoms, 32 k-points, light settings) on 16 vCPUs, summing to 20 min.", "r²SCAN relaxation, 2 runs (spin-polarised): 74 s (12 atoms, 100 k-points, 6 steps) and 2.5 min (24 atoms, 48 k-points, 5 steps) on 16 vCPUs.", "r²SCAN single point with band energies, 4 runs (12 atoms, spin-polarised): from 41 s (192 k-points, bands at 196 k-points) to 70 s (192 k-points, bands at 42 k-points) on 16 vCPUs, summing to 3.7 min.", "r²SCAN+SOC single point with band energies, 2 runs (12 atoms, 60 k-points): 2.4 min (with a search for the band edges over many further k-points) and 3.0 min (bands at 18 k-points) on 16 vCPUs.", "Together these used 9.1 vCPU-hours."]}}